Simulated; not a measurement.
{"series": "Decomposition of Al(hfac)(L)2 in the gas", "what_changes": "the ligand L", "about": "These values are gathered from the members' own records, and the series may have further members that aren't given here. A pair of members is compared in the methods that have both. The methods disagree on it if two put it in opposite orders, each by more than any stated margin, and it's otherwise too close to tell if one is within that margin. Signs are counted likewise. A percentage is null where the mean size is within the margin. Agreement between methods doesn't show that they're right.", "quantities": [{"quantity": "log10 of the forward rate per second of the first step of decomposition, or of a ceiling on it, at 300 °C", "methods_and_checks": ["Single points in Gaussian bases in the DFT code, on PBE0-D3(BJ) structures, for the single steps that a search with the learned potential OrbMol-v2 found likeliest. Saddles have transition-state theory's rates, and bonds that break without one a ceiling, from rejoining at every collision. The rates are for 10 Pa of the vapour in 100 Pa of N2, and are forward ones alone, so less is lost where the products rejoin. Surfaces, chains and routes of several steps aren't counted, and can be far faster. Against 5 measured rates of silanes' and aluminium alkyls' eliminations at high pressure, the rates were off by a mean factor of 18.1 in ωB97M-V, 19.8 in PBE0-D3(BJ) and 86.0 in r²SCAN-D4. As free-energy barriers, in ωB97M-V, 8 differences between them of over 0.2 eV (0.68 on average) were 29% off, and 100% had the right sign. So ωB97M-V missed our pass mark (tenfold, with differences under 50% off and 85% right in sign). No transition metal's rate was checked, nor the slowing at low pressure."], "members": [{"member": "Al(C2H5)2(hfac)", "note": "In ωB97M-V at 300 °C the fastest is Al(C2H5)2(hfac) → Al(C2H5)(hfac) + C2H5, which has only a ceiling. It's for single molecules, with no oligomer counted. Its own record has doubts.", "ωB97M-V": -1.4, "PBE0-D3(BJ)": -0.2, "r²SCAN-D4": 0.9, "ωB97M(2)": -2.0}, {"member": "Al(CH3CH(CH2)CH3)2(hfac)", "note": "In ωB97M-V at 300 °C the fastest is Al(CH3CH(CH2)CH3)2(hfac) → Al(CH3CH(CH2)CH3)(hfac) + CH3CH(CH2)CH3, which has only a ceiling. It's for single molecules, with no oligomer counted. Its own record has doubts.", "ωB97M-V": -0.8, "PBE0-D3(BJ)": 0.7, "r²SCAN-D4": 1.6, "ωB97M(2)": -1.4}, {"member": "Al(N(CH3)2)2(hfac)", "note": "In ωB97M-V at 300 °C the fastest is Al(N(CH3)2)2(hfac) → Al(N(CH3)2)(hfac) + N(CH3)2, which has only a ceiling. It's for single molecules, with no oligomer counted.", "ωB97M-V": -6.7, "PBE0-D3(BJ)": -5.5, "r²SCAN-D4": -5.1, "ωB97M(2)": -7.3, "CCSD(T)": -6.7}, {"member": "Al(hfac)(CH3)2", "note": "In ωB97M-V at 300 °C the fastest is Al(hfac)(CH3)2 → Al(hfac)(CH3) + CH3, which has only a ceiling. It's for single molecules, with no oligomer counted. Its own record has doubts.", "ωB97M-V": -5.3, "PBE0-D3(BJ)": -4.4, "r²SCAN-D4": -3.4, "ωB97M(2)": -5.8, "CCSD(T)": -4.5}, {"member": "Al(hfac)Cl2", "note": "In ωB97M-V at 300 °C the fastest is Al(hfac)Cl2 → Al(CF3C(O)CHCO)Cl2 + CF3, which has only a ceiling. It's for single molecules, with no oligomer counted. Its own record has doubts.", "ωB97M-V": -16.0, "PBE0-D3(BJ)": -14.0, "r²SCAN-D4": -12.9, "ωB97M(2)": -15.9, "CCSD(T)": -15.6}, {"member": "Al(hfac)I2", "note": "In ωB97M-V at 300 °C the fastest is Al(hfac)I2 → Al(hfac)I + I, which has only a ceiling. It's for single molecules, with no oligomer counted.", "ωB97M-V": -7.8, "PBE0-D3(BJ)": -8.5, "r²SCAN-D4": -8.3, "ωB97M(2)": -9.3, "CCSD(T)": -8.3}, {"member": "AlH2(hfac)", "note": "In ωB97M-V at 300 °C the fastest is AlH2(hfac) → AlH(hfac) + H, which has only a ceiling. It's for single molecules, with no oligomer counted. Its own record has doubts.", "ωB97M-V": -8.2, "PBE0-D3(BJ)": -7.1, "r²SCAN-D4": -7.5, "ωB97M(2)": -8.7, "CCSD(T)": -8.0}], "agreement": {"margin": 0.5, "all methods": {"on_each_member's_sign": {"agree": 5, "disagree": 2}, "on_each_pair's_order": {"agree": 20, "disagree": 0, "too_close_to_tell": 1}}, "PBE0-D3(BJ) against ωB97M-V": {"on_each_member's_sign": {"agree": 5, "disagree": 1, "too_close_to_tell": 1}, "on_each_pair's_order": {"agree": 20, "disagree": 0, "too_close_to_tell": 1}, "mean_difference": 1.03, "mean_absolute_difference_as_percent_of_the_mean_size": 18.6, "mean_absolute_difference_in_changes_between_members_as_percent_of_their_mean_size": 15.2}, "r²SCAN-D4 against ωB97M-V": {"on_each_member's_sign": {"agree": 5, "disagree": 2}, "on_each_pair's_order": {"agree": 20, "disagree": 0, "too_close_to_tell": 1}, "mean_difference": 1.64, "mean_absolute_difference_as_percent_of_the_mean_size": 27.1, "mean_absolute_difference_in_changes_between_members_as_percent_of_their_mean_size": 24.1}, "ωB97M(2) against ωB97M-V": {"on_each_member's_sign": {"agree": 7, "disagree": 0}, "on_each_pair's_order": {"agree": 20, "disagree": 0, "too_close_to_tell": 1}, "mean_difference": -0.6, "mean_absolute_difference_as_percent_of_the_mean_size": 9.5, "mean_absolute_difference_in_changes_between_members_as_percent_of_their_mean_size": 8.3}, "CCSD(T) against ωB97M-V": {"on_each_member's_sign": {"agree": 5, "disagree": 0}, "on_each_pair's_order": {"agree": 9, "disagree": 0, "too_close_to_tell": 1}, "mean_difference": 0.18, "mean_absolute_difference_as_percent_of_the_mean_size": 4.3, "mean_absolute_difference_in_changes_between_members_as_percent_of_their_mean_size": 13.1}}}]}